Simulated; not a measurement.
{"formula": "Hg2AsP2Cl", "space_group": "C2/c", "property": "relaxed structure and formation energy", "method": {"name": "r²SCAN", "program": "dft", "known_error": "On compounds other than oxides and halides in our tests, it missed measured formation enthalpies by 0.06 eV per atom and volumes by 1.6% on average. Its competing phases and elements may have used any of our builds. Put on one zero, their energies agreed within 0.13 meV per atom in nine of ten, but about one magnetic run in fifty ended in another state."}, "notes": ["A learned potential took the relaxation's first steps, and DFT finished it. No distortion of lower symmetry was looked for, except any that an order of spins or orbitals brings, so the crystal may be unstable against one.", "The values with spin–orbit coupling rest on a further run, with no atom moved. All the others leave it out.", "The hull is built from a list of measured and predicted phases of these elements, in the same method. Most of those were relaxed by a learned potential and then loosely by DFT, which in a few left the potential's cell as it was.", "Our list of phases has no other structure of this formula, so none was compared.", "The gap in r²SCAN is typically 20 to 30% too narrow, by our tests."], "values": {"formation_energy_eV_per_atom": -0.26, "energy_above_hull_meV_per_atom": 26, "cohesive_energy_eV_per_atom": 2.24, "band_gap_eV": 1.27, "gap_is_direct": false, "least_direct_gap_eV": 1.67, "density_g_per_cm3": 6.77, "volume_Å3_per_atom": 23.46, "magnetic_order": "none", "formation_energy_with_spin_orbit_eV_per_atom": -0.269, "band_gap_with_spin_orbit_eV": 1.26, "least_direct_gap_with_spin_orbit_eV": 1.64, "dimensions_of_bonding": 3, "is_polar": false, "nearest_neighbours_Å": {"P–P": 2.19, "As–P": 2.33, "Hg–P": 2.45, "Hg–Cl": 3.06}, "neighbours": {"Hg": "2 P at 2.45 and 2.92 Å, 1 As at 2.57 Å, 3 Cl (1 at 3.06, 1 at 3.14 and 1 at 3.50 Å) and 1 Hg at 3.43 Å", "As": "2 P at 2.33 Å (109° apart) and 2 Hg at 2.57 Å", "P": "1 P at 2.19 Å, 1 As at 2.33 Å and 2 Hg at 2.45 and 2.92 Å", "Cl": "6 Hg (2 at 3.06, 2 at 3.14 and 2 at 3.50 Å)"}, "lowest_mixture_of_other_formulas": [{"formula": "Hg2P3Cl", "space_group": "C2/c", "share_of_atoms": 0.667, "formation_energy_eV_per_atom": -0.294, "structure_is_from": "the Materials Project"}, {"formula": "Hg2As3Cl", "space_group": "C2/c", "share_of_atoms": 0.333, "formation_energy_eV_per_atom": -0.271, "structure_is_by_analogy": true}], "energy_above_that_mixture_meV_per_atom": 26}, "structure": {"cell": {"a": 8.058, "b": 9.053, "c": 7.807, "beta": 98.64}, "sites": [["Hg", "8f", 0.2331, 0.1291, 0.1658], ["As", "4e", 0, 0.2952, 0.25], ["P", "8f", 0.1161, 0.4438, 0.4807], ["Cl", "4e", 0, 0.8692, 0.25]], "relaxed_in": "r²SCAN", "before_relaxation": {"source": "a calculated one, made by putting other elements into a structure from the Materials Project or the Crystallography Open Database and relaxing it with the learned potential PET-OMat", "space_group": "C2/c", "cell": {"a": 8.193, "b": 9.148, "c": 7.918, "beta": 98.65}, "sites": [["Hg", "8f", 0.2293, 0.1273, 0.1614], ["As", "4e", 0, 0.2959, 0.25], ["P", "8f", 0.1148, 0.4433, 0.482], ["Cl", "4e", 0, 0.8769, 0.25]]}}, "notes_on_the_results": {"notes": ["Through its 2 P and 3 Cl, Hg shares edges with 4 Hg, and corners with 9 Hg (Hg–Cl–Hg 83 to 179°). That count leaves out As.", "The formation energy is relative to solid Hg, black As (not its usual form), black P (measured enthalpies usually start from red P or else from white P, which lies higher) and Cl₂ molecules.", "No moments survive from a start with parallel spins.", "The band gap is indirect, from a point near k = (0.89, 0.02, −0.28) to a point near k = (0, 0.56, 0). The least direct gap lies at the zone-boundary point k = (0, 1, 0). Here k is in the reciprocal axes of the conventional cell."]}, "run_times": {"relaxation_and_ground_state": ["The learned potential PET-MAD, first guess at the structure, which DFT may not use (12 atoms): 16 s on 4 vCPUs (AMD EPYC).", "r²SCAN single point, 2 runs (12 atoms): 8 s (30 k-points) and 15 s (36 k-points, spin-polarised) on 4 vCPUs (Intel Xeon).", "r²SCAN relaxation (12 atoms, 36 k-points, 10 steps): 30 s on 4 vCPUs (Intel Xeon).", "r²SCAN relaxation (12 atoms, 147 k-points, 2 steps): 15 s on 16 vCPUs (Intel Xeon).", "r²SCAN single point with band energies, 2 runs (12 atoms, 36 k-points): 11 s (bands at 72 k-points) and 16 s (bands at 86 k-points) on 16 vCPUs (Intel Xeon).", "r²SCAN single point with band energies, 2 runs (12 atoms, 36 k-points): 11 s (bands at 15 k-points) and 18 s (bands at 44 k-points) on 4 vCPUs (Intel Xeon).", "r²SCAN+SOC single point with band energies (12 atoms, 30 k-points, bands at 13 k-points): 15 s on 16 vCPUs (Intel Xeon).", "Together these used 22 vCPU-minutes."]}}